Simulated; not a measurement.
{"formula": "CoMoO3(SeO3)·H2O", "space_group": "P-1", "property": "lattice thermal conductivity", "of": {"temperature_K": 300}, "method": {"name": "the phonons' Boltzmann equation with three-phonon, four-phonon and isotope scattering but none by spins, and wave-like tunnelling between branches, on forces from r²SCAN+U", "program": "The DFT code, phono3py 4.13 and FourPhonon 1.3, with our own scripts for the force constants", "known_error": "In our tests near 300 K, some in PBEsol, crystals that were too anharmonic for this method or had imaginary modes came out at 0.3 to 4 times the measured value."}, "notes": ["The forces are those of the antiferromagnetic state that was calculated, at 0 K. Heat that the spins carry is left out, and so is their scattering of phonons. That scattering would lower the lattice's part, above all where the spins are disordered. In our test at 300 K, MnF₂, MnO and MnTe, and NiO and Fe₂O₃ with a U, came out at 0.7 to 1.4 times their measured conductivities, but Cr₂O₃ at 3.4 times.", "An element's sites are numbered in the order in which the structure lists them.", "Wavevectors q are in the reciprocal axes of the conventional cell.", "The remaining notes are on the crystal's structure and ground state.", "In our tests on oxides, the gap in r²SCAN with a U missed measured ones by 0.5 eV on average, and was about as often too wide as too narrow.", "r²SCAN+U can choose the wrong magnetic order, or give one to a crystal that really has none."], "caution": "Some of these results are doubtful; see the notes after them.", "structure": {"cell": {"a": 4.973, "b": 6.623, "c": 8.876, "alpha": 91.04, "beta": 97.75, "gamma": 110.07}, "sites": [["Co", "1a", 0, 0, 0], ["Co", "1h", 0.5, 0.5, 0.5], ["Mo", "2i", 0.2056, 0.9052, 0.6056], ["H", "2i", 0.384, 0.3644, 0.1366], ["H", "2i", 0.4624, 0.7411, 0.9809], ["Se", "2i", 0.1405, 0.6885, 0.2415], ["O", "2i", 0.1459, 0.9583, 0.7864], ["O", "2i", 0.1636, 0.1897, 0.5104], ["O", "2i", 0.2152, 0.7838, 0.0735], ["O", "2i", 0.2688, 0.6619, 0.6048], ["O", "2i", 0.3341, 0.5261, 0.2776], ["O", "2i", 0.3572, 0.2559, 0.0541], ["O", "2i", 0.3677, 0.9145, 0.3712]], "relaxed_in": "r²SCAN+U (U = 2.3 eV on Co and 2.7 eV on Mo)", "starting_structure": "a calculated one from the Materials Project"}, "values": {"conductivity_W_per_m_K": null}, "ground_state": {"method": "r²SCAN+U", "program": "dft", "energy_above_hull_meV_per_atom": 0, "magnetic_order": "antiferromagnetic"}, "notes_on_the_results": {"notes": ["The conductivity isn't settled, since the calculation gives its phonons a mean width of 24.8% of their frequencies, counting none as over 100%, which is too wide for the method, whose limit is 8%. That width may be the method's error, since the crystal has stiff bonds, with phonons up to 3469 cm⁻¹, and where such bonds swing, as in a molecular ion, this method can overstate four-phonon scattering. Without four-phonon scattering, whose calculated rates are unsure once they are so high, the mean width would be 4.7%. The fitted force constants give no imaginary phonon.", "The solution itself came to 1.06 W/(m K), as a mean over directions. That and the figures below may be far off, and count as no values. In our tests, crystals that were too anharmonic mostly came out at 0.4 to 0.9 times their measured conductivities, but CuI at 4 times. The force constants were fitted to the forces in 70 randomly displaced supercells, with Born charges found by perturbation theory with PBEsol+U, on the crystal as relaxed in that, with a U of 3.32 eV on Co and 4.38 eV on Mo.", "By direction, the solution came to 1.08 W/(m K) along a, 1.07 along b and 1.16 along c, and its principal values are 0.82, 1.04 and 1.31. The lowest lies 35° from the normal to b and c.", "The heat capacity is 2.45 MJ/(m³ K). In displacements as large as classical thermal motion's, the cubic forces are 15% of the harmonic ones. The strongest bonds set that figure, which says little of a loosely held atom. Over all the modes, most of which carry little heat, the phonons' widths are on average 24.8% of their frequencies, and would be 4.7% without four-phonon scattering. Four-phonon collisions make 47% of the scattering of those that carry the heat.", "Half of the heat is carried by phonons below 51 cm⁻¹, and nine tenths below 305, in a spectrum that reaches 3469 and whose widest gap runs from 1564 to 3314. Half is carried by free paths of over 2.2 nm, in modes that hold 0.49% of the heat capacity. Half is carried by phonons that are faster than 2.5 km/s, and half by those that live longer than 1.0 ps. These medians follow whichever modes still carry the heat, so more scattering can raise them.", "By frequency, in steps of 50 cm⁻¹ from zero, the shares of the heat are 49, 11, 9, 10, 7, 4, 3 and 3%, with 4% above 400. By branch, counted from the lowest at each wavevector, the first 6 carry 10, 31, 16, 1, 1 and 1%, and the other 66 together 39%.", "These are the 8 modes with the largest shares of the heat on this mesh of 315 wavevectors, each with its number of equivalent wavevectors, its frequency, speed and lifetime, and their joint share: branch 2 at q = (0, 1/7, 0), ×2, 23 cm⁻¹, 2.9 km/s, 14 ps, 5.9%; branch 3 at q = (0, 0, 1/5), ×2, 39 cm⁻¹, 4.9 km/s, 4.5 ps, 5.6%; branch 3 at q = (0, 1/7, 0), ×2, 37 cm⁻¹, 4.9 km/s, 3.7 ps, 4.5%; branch 2 at q = (1/9, 0, 0), ×2, 23 cm⁻¹, 3.0 km/s, 9.8 ps, 4.5%; branch 2 at q = (0, 0, 1/5), ×2, 25 cm⁻¹, 3.2 km/s, 7.9 ps, 4.3%; branch 2 at q = (0, 1/7, −1/5), ×2, 31 cm⁻¹, 3.0 km/s, 7.4 ps, 3.2%; branch 2 at q = (0, 1/7, 1/5), ×2, 31 cm⁻¹, 2.7 km/s, 8.5 ps, 2.6%; branch 1 at q = (0, 1/7, −1/5), ×2, 27 cm⁻¹, 2.6 km/s, 4.9 ps, 1.5%. The modes nearest Γ also stand for the longer waves that the mesh misses, so their shares, and those of the lowest frequencies, depend on the mesh. The four-phonon rates are sampled at random, so the lifetime and share of a mode that is scattered mostly that way can be far off.", "It would be 79% higher without four-phonon scattering, the same with one isotope of each element, and the same by relaxation times, which treat every collision as resisting the flow. Tunnelling between modes gives 68% of it, or 0.72 W/(m K), which is left out of the shares of the heat above. Our own correction for the longest sound waves, which phono3py's mesh samples poorly, gives 6% of the conductivity. In grains of 100 nm, whose walls scatter every phonon, it is 1.02 W/(m K), or 96% as much. That includes 0.72 W/(m K) of tunnelling, which was calculated again with the walls' scattering added to the modes' widths. Of the heat in those grains, tunnelling aside, half is carried below 64 cm⁻¹ and nine tenths below 317, and the lowest three branches carry 53%. With tunnelling, the conductivity within such a grain is 1.06 W/(m K) along a, 1.04 along b and 1.12 along c. Tunnelling isn't calculated again for the mean values without four-phonon scattering and with one isotope of each element, but is held at 0.72 W/(m K).", "By the fitted force constants, the lowest optical mode at Γ is 76 cm⁻¹, with 80% of its kinetic energy on O (59% on O6 and 19% on O3) and 15% on Se; and the lowest mode of the waves that double the cell, at q = (0, 0, 1/2), is 29 cm⁻¹, with 33% of its kinetic energy on O, 32% on Mo, 25% on Se and 10% on Co (10% on Co2). Under 40 cm⁻¹ the fit can be off by tens of cm⁻¹, and can hide a weak instability. A mode can be low because its atoms are heavy, so these shares needn't show which atom is held most loosely.", "At 300 K its phonons are strongly damped. Heat then also shifts their frequencies, which is left out, and can change the value by a third or more. The widths and the four-phonon share may be too high, and the conductivity too low, since the crystal has stiff bonds, with phonons up to 3469 cm⁻¹, and where such bonds swing, as in a molecular ion, this method can overstate four-phonon scattering. Hydrogen's zero-point motion is large, and its effect on the force constants is left out. In our test, r²SCAN gave LiH 1.5 times its measured conductivity, and NaH 3 times a pressed pellet's.", "A separate calculation of its harmonic spectrum, by frozen waves, found no imaginary mode at its own wavevectors."]}, "run_times": {"this_property": ["Drawing of randomly displaced supercells: 7 s on 4 vCPUs (Intel Xeon).", "r²SCAN+U single point, 74 runs (spin-polarised): from 24 s (144 atoms, 2 k-points) to 8.8 min (240 atoms, 4 k-points) on 16 vCPUs, summing to 3.7 h.", "PBEsol+U single point, 3 runs (48 atoms, spin-polarised): from 20 s (20 k-points) to 1.7 min (72 k-points) on 16 vCPUs (Intel Xeon), summing to 2.7 min.", "PBEsol+U search for the lowest filling of the orbitals (48 atoms, 8 k-points, spin-polarised, light settings): 2.3 min on 16 vCPUs (Intel Xeon).", "PBEsol+U relaxation (48 atoms, 20 k-points, spin-polarised, 8 steps): 30 s on 16 vCPUs (Intel Xeon).", "PBEsol+U single point with band energies, 3 runs (48 atoms, 72 k-points, spin-polarised): from 21 s (bands at 15 k-points) to 2.1 min (bands at 61 k-points) on 16 vCPUs, summing to 3.9 min.", "PBEsol+U DFPT permittivity and Born charges with their ground state (48 atoms, 36 k-points, further k-points of its own for the field's response, spin-polarised): 10 min on 16 vCPUs (Intel Xeon).", "phono3py and FourPhonon, phonon Boltzmann transport with three-phonon scattering and randomly sampled four-phonon processes, after a fit of force constants to given forces (24 atoms, 315 three-phonon q-points): 28 min on 16 vCPUs (Intel Xeon).", "Together these used 71 vCPU-hours."]}}